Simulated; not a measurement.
{"formula": "Pd7PtCu4", "space_group": "P-1", "property": "electric field gradients and quadrupole couplings", "method": {"name": "r²SCAN", "program": "our DFT code", "known_error": "These runs use's own PAW data, which differ from the ground state's."}, "notes": ["The gradients are for atoms at rest. Vzz is the tensor's principal value of largest size. A coupling is the size of eQVzz/h, for the isotope's tabulated quadrupole moment Q (Stone, IAEA, INDC(NDS)-0833, 2021). A site's number counts its element's sites in the structure's order.", "Spin–orbit coupling is left out, which can move the gradients at and beside Pt. In our tests it moved some heavy elements' by next to nothing, and Bi's in Bi₂Se₃ by over half.", "We haven't compared a gradient at Pt with measurement, so the known error doesn't cover it."], "caution": "Some of these results are doubtful; see the notes after them.", "values": {"sites": {"Pd1": {"Vzz_1e21_V_per_m2": -3.33, "asymmetry": 0.81, "isotope": "105Pd", "quadrupole_coupling_size_MHz": 53.2, "highest_NQR_line_MHz": 14.5}, "Pd2": {"Vzz_1e21_V_per_m2": 0.95, "asymmetry": 0.78, "isotope": "105Pd", "quadrupole_coupling_size_MHz": 15.2, "highest_NQR_line_MHz": 4.15}, "Pd3": {"Vzz_1e21_V_per_m2": 0.79, "asymmetry": 0.63, "isotope": "105Pd", "quadrupole_coupling_size_MHz": 12.6, "highest_NQR_line_MHz": 3.55}, "Pd4": {"Vzz_1e21_V_per_m2": -3.11, "asymmetry": 0.34, "isotope": "105Pd", "quadrupole_coupling_size_MHz": 49.6, "highest_NQR_line_MHz": 14.6}, "Pt": {"Vzz_1e21_V_per_m2": -4.17, "asymmetry": 0.34, "Vzz_axis": "at 86° to its shortest bond (to Pd)"}, "Cu1": {"Vzz_1e21_V_per_m2": 0.97, "asymmetry": 0.09, "isotope": "63Cu", "quadrupole_coupling_size_MHz": 5.16, "highest_NQR_line_MHz": 2.58}, "Cu2": {"Vzz_1e21_V_per_m2": 0.92, "asymmetry": 0.42, "isotope": "63Cu", "quadrupole_coupling_size_MHz": 4.91, "highest_NQR_line_MHz": 2.53}}}, "structure": {"cell": {"a": 4.706, "b": 5.38, "c": 7.112, "alpha": 78.94, "beta": 71.4, "gamma": 89.84}, "sites": [["Pd", "1a", 0, 0, 0], ["Pd", "2i", 0.1714, 0.4148, 0.3425], ["Pd", "2i", 0.3283, 0.8371, 0.6581], ["Pd", "2i", 0.4987, 0.2486, 0.9974], ["Pt", "1c", 0, 0.5, 0], ["Cu", "2i", 0.1668, 0.9156, 0.3346], ["Cu", "2i", 0.3334, 0.3333, 0.6665]], "relaxed_in": "r²SCAN", "starting_structure": "a calculated one from the Alexandria database"}, "ground_state": {"method": "r²SCAN", "program": "our DFT code", "energy_above_hull_meV_per_atom": 23, "magnetic_order": "none"}, "notes_on_the_results": {"notes": ["At Pt, a coarser mesh of k-points changes the gradient by 18%.", "By Löwdin's projections in our DFT code, Pt's d orbitals hold 9.03 electrons, and dxy + dx²−y² − (dxz + dyz)/2 − dz² is −0.12, with z along the axis of Vzz. These counts move charge from anions to cations, so they compare only between sites with like neighbours, and to about 0.03 electron. A positive imbalance makes Vzz more positive, but uneven p orbitals, which aren't counted, often outweigh it.", "The gradient at Pd1, Pd2, Pd3, Pd4 and Pt is what is left of large parts that cancel. In our repeats of gradients over 0.3 × 10²¹ V/m² that passed our other checks, our DFT code's and VASP's sizes differed by over a quarter at 3 of 36 sites of Pd.", "At Pd1, Pd2, Pd3, Pd4, Cu1 and Cu2, a coarser mesh of k-points may change the gradient by up to a quarter, or by 0.04 × 10²¹ V/m² where it is small.", "Where the asymmetry is near 1, Vzz's sign and axis say little."]}, "run_times": {"this_property": ["Our DFT code, r²SCAN single point with electric field gradients (12 atoms, 1,152 k-points): 2.7 min on 16 vCPUs (Intel Xeon).", "Our DFT code, r²SCAN single point with electric field gradients on a coarser k-mesh as a check (12 atoms, 540 k-points): 21 s on 16 vCPUs (Intel Xeon).", "Our DFT code, r²SCAN single point (12 atoms, 540 k-points): 49 s on 16 vCPUs (AMD EPYC).", "Together these used 62 vCPU-minutes."]}}